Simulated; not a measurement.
{"formula": "TlIrF6", "space_group": "R-3", "property": "band gap", "method": {"name": "HSE06, without phonons or spin–orbit coupling", "program": "dft", "known_error": "In our one test on a magnet of a 4d or 5d metal HSE06's gap was about 2 eV wider than the measured one, and in 44 magnetic insulators of 3d metals it missed by 0.7 eV on average."}, "notes": ["The least direct gap is taken within one spin.", "HSE06's band edges were sought on its k-mesh, at points where the ground state's bands lie at or near their edges, and where its own levels pointed to a narrower gap. So a place that symmetry doesn't fix is usually taken from those bands, and is only rough.", "Spin–orbit coupling, which is left out, may change this gap.", "Coordinates of k are in the reciprocal axes of the conventional cell.", "The remaining notes are on the crystal's structure and ground state.", "The magnetic orders were compared without spin–orbit coupling, which is strong on Ir, and can change which is lowest.", "r²SCAN can choose the wrong magnetic order, or give one to a crystal that really has none."], "caution": "The crystal's structure or ground state is in some doubt; see the notes after the results.", "values": {"band_gap_eV": 1.59, "gap_type": "indirect", "valence_top_at": "near k = (0.04, 0.69, 0.15)", "conduction_bottom_at": "zone-boundary point k = (0, 1, 0.5)", "least_direct_gap_eV": 1.7, "least_direct_gap_at": "near k = (0.09, 0.67, 0.37)", "band_gap_with_spin_orbit_eV": null}, "structure": {"cell": {"a": 7.556, "c": 7.565}, "sites": [["Tl", "3a", 0, 0, 0], ["Ir", "3b", 0, 0, 0.5], ["F", "18f", 0.0557, 0.2228, 0.6497]], "relaxed_in": "r²SCAN", "starting_structure": "a guess, made by putting other elements into another crystal's structure, and relaxing or resizing it with learned potentials"}, "ground_state": {"method": "r²SCAN", "program": "dft", "energy_above_hull_meV_per_atom": 0, "band_gap_eV": 0.23, "band_gap_with_spin_orbit_eV": 0.3, "magnetic_order": "ferromagnetic", "kind_of_order_is_decided_in_this_method": false}, "notes_on_the_results": {"notes": ["Both edges belong to the minority spin.", "HSE06 with spin–orbit coupling isn't set up here for magnets. The change that the coupling makes in r²SCAN would leave a gap of 1.66 eV, but what it does to this partly filled shell there needn't hold in HSE06.", "The remaining notes are on the crystal's structure and ground state.", "Learned potentials relaxed some other structures of this formula and put them higher, and DFT didn't calculate them, so one may still be lower.", "The magnetic order is undecided, since the lowest states are too close to rank with confidence.", "A distortion to a lower symmetry strains the crystal by up to 2.0% and shifts atoms by up to 0.05 Å, which is averaged out in the structure that is given."]}, "run_times": {"this_property": ["HSE06 single point with band energies (8 atoms, 60 k-points, bands at 10 k-points, spin-polarised): 33 s on 16 vCPUs (Intel Xeon)."]}}